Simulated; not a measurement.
{"formula": "ScMn2Pt9", "space_group": "P4/mmm", "property": "magnetocrystalline anisotropy and orbital moments", "method": {"name": "r²SCAN with spin–orbit coupling, in the projected form, by second variation, summed by tetrahedra", "program": "dft", "known_error": "On 20 ferromagnetic metals in our tests, given their measured structures and orders, it had the measured easy direction for 16 and the anisotropy constant within a factor of two for 10, but another order can reverse its sign. r²SCAN has no unique form for spins that can tilt. On 60 random magnets with small cells, in the DFT code but with smearing, older PAW data and coarser k-meshes, the spin–orbit part in its multicollinear form, which we trust less, differed from the projected form's by a median of 21%, and had the other sign for 6. In the projected form, second variation came within 10% of self-consistent runs for 56 of the 58 of those that had both."}, "notes": ["These values belong to the calculated collinear order, which may well not be the real one, and another order would have others.", "With so heavy an element, second variation can be a third off a self-consistent result.", "The anisotropy is for 0 K, and includes the dipolar energy. We haven't tested the orbital moments against measurements.", "An element's sites are numbered as they come in the structure.", "The remaining notes are on the crystal's structure and ground state.", "r²SCAN can give a metal moments that are too large, or that the real one lacks, and can choose the wrong order."], "caution": "The crystal's structure or ground state is in some doubt; see the notes after the results.", "structure": {"cell": {"a": 3.934, "c": 11.802}, "sites": [["Sc", "1a", 0, 0, 0], ["Mn", "2g", 0, 0, 0.3365], ["Pt", "1c", 0.5, 0.5, 0], ["Pt", "2e", 0, 0.5, 0.5], ["Pt", "2h", 0.5, 0.5, 0.3349], ["Pt", "4i", 0, 0.5, 0.1704]], "relaxed_in": "r²SCAN", "starting_structure": "a calculated one from the Alexandria database"}, "values": {"anisotropy_constant_MJ_per_m3": -0.38, "anisotropy_energy_meV_per_magnetic_atom": -0.22, "easy_plane_at_right_angles_to": "c", "direction_is_clear_of_the_k_point_error": true, "field_that_turns_it_out_of_the_plane_T": 1.7, "spin_magnetisation_T": 0.58, "orbital_moments_μB": {"spins along c": {"Sc": 0.01, "Mn": 0.022, "Pt1": 0.01, "Pt2": 0.015, "Pt3": 0.018, "Pt4": 0.008}, "spins along a": {"Sc": 0.011, "Mn": 0.022, "Pt1": 0.004, "Pt2": 0.018, "Pt3": 0.004, "Pt4": 0.01}}}, "ground_state": {"method": "r²SCAN", "program": "dft", "energy_above_hull_meV_per_atom": 5, "magnetic_order": "ferromagnetic", "kind_of_order_is_decided_in_this_method": false}, "notes_on_the_results": {"notes": ["Spin–orbit coupling is added to the collinear state by second variation. In r²SCAN the spin moments within atomic spheres are Sc −0.04, Mn 4.08, Pt1 0.03, Pt2 0.21, Pt3 0.17, Pt4 0.09 μB.", "The spins lie in the plane at right angles to c. Along c they cost 0.217 meV per magnetic atom more, so K = −0.380 MJ/m³, to within about 0.147 from the k-points and how they are summed.", "In meV per magnetic atom, the energy along a less that along c is made of −0.198 from spin–orbit coupling in second variation with smearing, +0.020 from removing the smearing and −0.039 from the dipolar fields between the atoms (without a sample's shape). Half the change in each element's spin–orbit energy is Sc +0.004, Mn +0.104, Pt −0.379. That splits what two elements cause together equally between them, and would add up to the first part if second order were exact. Here the shares add up to −0.272, which is far from it, so they are at best a rough guide to which element causes the anisotropy.", "Orbital moments are means over a site's atoms, projected on orthogonalised (Löwdin) atomic orbitals, in second variation, and positive where parallel to the atom's spin.", "As a magnet it has no easy axis, and so no magnetic hardness.", "The dipolar part is summed over the spin density of the run without spin–orbit coupling. It leaves out each atom's field on itself, taking an atom to be all the points that lie nearest to it.", "In its projected form, r²SCAN sees the spin density only along the direction that is being tested, so a tilt of the spins away from that direction has no exchange field.", "The finest k-mesh has 5,400 points. The directions' energies are summed on it by tetrahedra, which have no smearing but converge more slowly with the k-mesh. The density, the spin and orbital moments and the elements' shares have a Gaussian smearing of 0.1 eV. The PAW data and the cutoff, of 627 eV, are the defaults of the DFT code.", "The remaining notes are on the crystal's structure and ground state.", "The magnetic order is undecided, since the lowest states are too close to rank with confidence."]}, "run_times": {"this_property": ["r²SCAN single point (12 atoms, 200 k-points, spin-polarised): 30 s on 4 vCPUs (Intel Xeon).", "NumPy and SciPy, dipolar sum over the spin density: 8 s on 4 vCPUs (Intel Xeon).", "r²SCAN single point with force-theorem magnetic anisotropy, continued from the converged state, 2 runs (12 atoms, 200 k-points, spin-polarised): 3.5 min (1,600-point k-mesh for the non-self-consistent bands) and 8.4 min (5,400-point k-mesh for the non-self-consistent bands) on 4 vCPUs (Intel Xeon).", "Together these used 50 vCPU-minutes."]}}